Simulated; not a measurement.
{"formula": "Bi5O7(NO3)", "space_group": "P2_1/c", "property": "point defect", "of": {"defect": "Cr on Bi's site", "site_is_one_of": [["Bi", "4e", 0.0013, 0.2014, 0.1984], ["Bi", "4e", 0.3018, 0.5613, 0.4132], ["Bi", "4e", 0.3476, 0.6879, 0.905], ["Bi", "4e", 0.3478, 0.189, 0.8778], ["Bi", "4e", 0.3622, 0.0615, 0.4013]]}, "method": {"name": "r²SCAN supercell at one k-point, searched from several starting structures in PBEsol, corrected for its size, and set against HSE06's band edges", "program": "VASP 6.6.1, with our DFT code for the band edges and the permittivity, and pydefect 0.10.1 for the correction", "known_error": "Twenty-nine levels of Ti to Cu, nearly all in tetrahedral semiconductors, were 0.2 eV from measured ones on average, but both in gaps of over 3.5 eV were 0.8 too high; formation energies were 0.5 eV off for Schottky and Frenkel pairs, nearly all in halides, and a like calculation of neutral oxygen vacancies was 0.8 eV off."}, "notes": ["The band edges are HSE06's, by our DFT code, 3.9 eV apart. Aligned by the mean electrostatic potential, HSE06's valence-band top lies 0.49 eV below r²SCAN's, and its conduction-band bottom 0.41 eV above r²SCAN's, whose gap is 3.01 eV with the supercell's settings. These values leave out spin–orbit coupling, which narrows the ground state's gap by 0.06 eV. Unless it is said below, a deep level stays put while those edges move, so its depth changes by that edge's shift.", "Only the nearest neighbours are listed, so longer bonds may be left out."], "caution": "Some of these results are doubtful; see the notes after them.", "values": {"stable_charges": null, "transition_levels": null, "formation_energy_with_fermi_level_at_valence_band_top_eV": null, "formation_energy_with_fermi_level_in_mid_gap_eV": null}, "structure": {"cell": {"a": 8.644, "b": 23.362, "c": 5.559, "beta": 108.34}, "sites": [["Bi", "4e", 0.0013, 0.2014, 0.1984], ["Bi", "4e", 0.3018, 0.5613, 0.4132], ["Bi", "4e", 0.3476, 0.6879, 0.905], ["Bi", "4e", 0.3478, 0.189, 0.8778], ["Bi", "4e", 0.3622, 0.0615, 0.4013], ["N", "4e", 0.0035, 0.0741, 0.6867], ["O", "4e", 0.0692, 0.6105, 0.9789], ["O", "4e", 0.0685, 0.5302, 0.7821], ["O", "4e", 0.145, 0.7453, 0.6602], ["O", "4e", 0.1496, 0.083, 0.8171], ["O", "4e", 0.1596, 0.234, 0.6006], ["O", "4e", 0.2525, 0.641, 0.529], ["O", "4e", 0.3986, 0.1455, 0.5705], ["O", "4e", 0.4579, 0.5291, 0.7729], ["O", "4e", 0.4805, 0.7427, 0.7164], ["O", "4e", 0.4877, 0.5968, 0.2937]], "relaxed_in": "r²SCAN", "starting_structure": "a measured one from the Crystallography Open Database"}, "ground_state": {"method": "r²SCAN", "program": "our DFT code", "energy_above_hull_meV_per_atom": 0, "magnetic_order": "none"}, "notes_on_the_results": {"notes": ["Charges from +3 to +1 were calculated, in a supercell of 128 atoms whose images lie 8.7 Å apart. There, at one mean-value k-point, away from Γ, VASP relaxed 16 defect structures with PBEsol, and then, with r²SCAN, the best at each charge that the defect held. A relaxation stops, often at its first step in the second functional, once it is predicted to gain under 4 meV more in the first or 8 meV in the second, and that gain is counted. One that runs out of steps may have up to 50 meV left. The size correction (after Kumagai and Oba) uses a static permittivity of 18 to 24 by axis. Of the five sites that Bi has, only three were calculated.", "The defect's levels aren't settled, since the perfect crystal itself may gain by the distortion that the defect sets off.", "What follows is what came out all the same, and none of it is settled. As the Fermi level rises through the gap, the defect's charge goes from +3 to +2, then +1, then 0. (+3/+2) lies 1.22 eV above the valence-band top and 2.69 eV below the conduction-band bottom. (+2/+1) lies 1.85 eV above the valence-band top and 2.06 eV below the conduction-band bottom. (+1/0) isn't settled: at a charge of 0, a further electron may well be held like the one before it, but this method can't show by how much. It isn't known whether the defect can turn negative.", "At a charge of +3, it has 4 O at 1.61 to 1.68 Å, where Bi had 3 O at 2.06 to 2.16 Å, and lies 1.5 Å off the site, and 5 O atoms have moved 0.6 to 0.7 Å off their sites. At a charge of +2, with one unpaired electron and 81% of the atoms' spin on one Cr, it has 4 O at 1.62 to 1.76 Å, where Bi had 3 O at 2.06 to 2.16 Å, and lies 1.4 Å off the site, and 3 O atoms have moved 0.7 Å off their sites. At a charge of +1, with two unpaired electrons and 92% of the atoms' spin on one Cr, it has 4 O at 1.71 to 1.85 Å, where Bi had 3 O at 2.06 to 2.16 Å, and lies 1.3 Å off the site.", "Formation energy, not settled: 2.97 eV with the Fermi level in mid-gap (−2.07 eV at the valence-band top and 4.80 eV or less at the conduction-band bottom), with chemical potentials, counted from the elements at 0 K, of −7.51 eV for Cr and −2.70 eV for Bi, in equilibrium with N₂ gas at 1000 K and 1 bar, solid Bi₂O₃ from the Materials Project and solid Bi₁₄CrO₂₄ from the Materials Project. By these energies the crystal can't form from N₂ and O₂ at 1000 K and 1 bar (−1.03 eV for N and −1.10 eV for O), so the growth that needs the least of those gases is taken, whether or not it is the best. Where the energy is below zero, the defect would form until it had moved the Fermi level.", "At a charge of +2 the defect can capture an electron from the conduction-band bottom, which frees 2.06 eV. Its luminescence isn't settled, since its levels aren't, so these numbers are only for information. The atoms then move, by 5.1 amu^½ Å in mass-weighted distance, and give 1.00 eV to phonons, so the emission peaks at 1.06 eV. Of that relaxation, 0.11 eV is the correction for the cell's size, mostly for the ions' polarisation beyond it. The motion and its forces are only those within the cell. By the forces that set off that motion, the phonons' mean energy is 63 meV, and so the Huang–Rhys factor is 16. That makes the band 0.59 eV wide at half its height in the cold, and 0.65 eV at 300 K. The two states' parabolas cross 0.28 eV up, which is the classical barrier to capture without light. Any error in HSE06's gap passes into these energies.", "At a charge of +3 and +1 at least one starting structure didn't settle, or rearranged the whole cell, and is left out. It didn't settle on every site, so a lower one may have been missed. Where Cr has a partly filled d or f shell, its levels are less sure, since r²SCAN misplaces such a shell.", "The remaining notes are on the crystal's structure and ground state.", "Without spin–orbit coupling, a wide gap in r²SCAN of an oxide of Bi is typically within about 10% of the measured edge of absorption."]}, "run_times": {"this_property": ["Our DFT code, r²SCAN single point, 2 runs (64 atoms): 11 s (12 k-points) and 36 s (40 k-points) on 16 vCPUs (AMD EPYC).", "Our DFT code, HSE06 single point with band energies (64 atoms, 6 k-points, bands at 1 k-point): 5.1 min on 32 vCPUs (AMD EPYC).", "Our DFT code, r²SCAN single point with band energies (64 atoms, 20 k-points, bands at 4 k-points): 26 s on 16 vCPUs (AMD EPYC).", "Our DFT code, r²SCAN DFPT Γ-point phonons, permittivity and Born charges with their ground state (64 atoms, 12 k-points, further k-points of its own for the field's response): 8.8 min on 16 vCPUs (AMD EPYC).", "Our DFT code, r²SCAN DFPT Γ-point phonons with their ground state (64 atoms, 40 k-points): 58 min on 16 vCPUs (AMD EPYC).", "pydefect, finite-size charge corrections, 19 runs: 2 to 5 s each on 4 vCPUs, summing to 68 s.", "Its runs, timed or not, include those on the perfect crystal, and any on an element, but not those behind its hull of competing phases."]}}